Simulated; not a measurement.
{"formula": "K3Sn2Br7", "space_group": "I4/mmm", "property": "orbital make-up of the electronic states", "method": {"name": "r²SCAN+rVV10, with Löwdin's projections of the states", "program": "our DFT code", "known_error": "In our tests on 61 crystals, our DFT code and VASP agreed within 0.05 eV on a centre and 1 point on a share nine times in ten, but another choice of orbitals often changes a share by 10 to 60% of itself, and typically moves a centre by 0.1 eV, or by 0.3 for an early metal's d and 0.7 for a metal's p."}, "notes": ["Our DFT code projects the states on free atoms' orbitals, made orthogonal by Löwdin's method, and our own script averages over energy, so counts and shares are approximate.", "A shell's centre is the mean energy of the middle 80% of its filled states, over all its element's atoms, and its marks are the means around their 10% and 90% points. Its count includes its share of the bonds, so a formally empty shell has one too.", "Energies are from the valence-band top, and states are counted down to −17 eV. A shell may have gaps between its marks, so its centre is a mean and needn't be a level. Weight in a distant band can pull a mark far out, and the centre too.", "The shares of the highest filled and the lowest empty state are means over any states that are degenerate with them. Those within 0.3 eV can differ, since a flatter band nearby can outweigh that state.", "The rest of the states lies in shells that aren't named, such as most elements' outer s, or in no orbital, as between the atoms. Most metals' empty p shells aren't projected on, so their neighbours' counts and shares take in part of that weight.", "These states are calculated without spin–orbit coupling, which would split Br 4p and Sn 5p.", "The remaining notes are on the crystal's structure and ground state.", "With spin–orbit coupling a gap in r²SCAN+rVV10 is usually too narrow, so it needn't be nearer the real one than the gap without."], "caution": "The crystal's structure or ground state is in some doubt; see the notes after the results.", "values": {"filled_shells": {"K 3p": {"electrons_per_atom": 6.0, "centre_eV": -15.06, "lower_mark_eV": -15.5, "upper_mark_eV": -14.8}, "Sn 5s": {"electrons_per_atom": 1.9, "centre_eV": -6.2, "lower_mark_eV": -9.7, "upper_mark_eV": -1.3}, "Sn 5p": {"electrons_per_atom": 1.6, "centre_eV": null, "lower_mark_eV": null, "upper_mark_eV": -2.6}, "Br 4p": {"electrons_per_atom": 5.5, "centre_eV": -3.62, "lower_mark_eV": -5.3, "upper_mark_eV": -2.6}}, "shares_within_0.3_eV_of_the_valence_band_top_percent": {"Br 4p": 51, "Sn 5s": 38, "Sn 5p": 7, "the rest": 3}, "shares_within_0.3_eV_of_the_conduction_band_bottom_percent": {"Sn 5p": 81, "Br 4p": 5, "the rest": 14}, "shares_of_the_highest_filled_state_percent": {"Br 4p": 56, "Sn 5s": 41, "Sn 5p": 1, "the rest": 2}, "shares_of_the_lowest_empty_state_percent": {"Sn 5p": 83, "Br 4p": 2, "the rest": 15}}, "structure": {"cell": {"a": 5.747, "c": 27.73}, "sites": [["K", "2a", 0, 0, 0], ["K", "4e", 0, 0, 0.1771], ["Sn", "4e", 0, 0, 0.3933], ["Br", "2b", 0, 0, 0.5], ["Br", "4e", 0, 0, 0.2915], ["Br", "8g", 0, 0.5, 0.1021]], "relaxed_in": "r²SCAN+rVV10", "starting_structure": "a calculated one from the Alexandria database"}, "ground_state": {"method": "r²SCAN+rVV10", "program": "our DFT code", "energy_above_hull_meV_per_atom": 92, "magnetic_order": "none"}, "notes_on_the_results": {"notes": ["Part of Sn 5p lies far down, among the s bands, which pull its lower mark down to −16.0 eV, and can pull its centre too, which comes out at −6.19 eV, so neither is given as a value.", "The highest energy at which K 3p holds most of the states is −14.74 eV, and the next band begins 5.75 eV above that.", "The remaining notes are on the crystal's structure and ground state.", "At its size, the gap in r²SCAN+rVV10 is typically 20 to 40% too narrow, by our tests, and can be under half the real one."]}, "run_times": {"this_property": ["Our DFT code, r²SCAN+rVV10 single point with density of states (12 atoms, 5×5×5 k-mesh, 10×10×10 k-mesh for the density of states): 33 s on 16 vCPUs (Intel Xeon)."]}}